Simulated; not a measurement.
{"formula": "Ti2CdC", "space_group": "P6_3/mmc", "property": "shifts of the vibrations at Γ with pressure", "method": {"name": "harmonic modes at Γ, from force constants by perturbation theory in r²SCAN, in cells with 2% less and more volume, with the shape and atoms relaxed", "program": "The DFT code, with our own scripts for the modes and their slopes", "known_error": "In our only test on a metal, Sb, the slope was nearly twice the measured one, while in 14 insulators without moments, half of 62 measured slopes, all under 10 cm⁻¹ per GPa, were met within 0.4."}, "notes": ["A Grüneisen parameter is −d ln ν/d ln V, and a slope is that times the frequency over the bulk modulus, both at zero pressure and 0 K.", "In our tests, two codes' Grüneisen parameters differed by up to 0.15 for lines above 170 cm⁻¹, and mostly by up to 0.4 for those from 90 to 150, and none under 90 was compared. For a line near 90 cm⁻¹ that pressure softens fast, they were −5.9 and −4.4.", "In our tests on 20 non-magnetic metals in r²SCAN, 1.5 times the k-points along each axis changed the highest line's Grüneisen parameter by 3% or less in 18, and by 10 and 14% in the other two.", "The k-points can move a metal's low modes far: in our tests a denser mesh raised one by half in one metal, and made a large imaginary one real in another.", "The remaining notes are on the crystal's structure and ground state.", "A real form can lie above another if it is made at high pressure or temperature. DFT can also misrank two forms, as r²SCAN puts rutile above anatase, and hcp Co above bcc."], "caution": "Some of these results are doubtful; see the notes after them.", "values": {"highest_mode_slope_cm-1_per_GPa": 4.6, "highest_mode_gruneisen_parameter": 0.9, "least_gruneisen_parameter_of_modes_from_50_cm-1": 0.86, "modes": [{"frequency_cm-1": 56, "symmetry": "E2u", "allowed_in": "neither Raman nor infrared", "gruneisen_parameter": 2.1, "slope_cm-1_per_GPa": 0.9, "kinetic_energy_and_motion": "Ti 89%"}, {"frequency_cm-1": 63, "symmetry": "E2g", "allowed_in": "Raman", "gruneisen_parameter": 2.0, "slope_cm-1_per_GPa": 1.0, "kinetic_energy_and_motion": "Cd 100%"}, {"frequency_cm-1": 93, "symmetry": "E1u", "allowed_in": "infrared", "gruneisen_parameter": 2.1, "slope_cm-1_per_GPa": 1.6, "kinetic_energy_and_motion": "Cd 49%, Ti 46%"}, {"frequency_cm-1": 113, "symmetry": "B1g", "allowed_in": "neither Raman nor infrared", "gruneisen_parameter": 2.4, "slope_cm-1_per_GPa": 2.2, "kinetic_energy_and_motion": "Cd 99%"}, {"frequency_cm-1": 131, "symmetry": "B2u", "allowed_in": "neither Raman nor infrared", "gruneisen_parameter": 2.5, "slope_cm-1_per_GPa": 2.7, "kinetic_energy_and_motion": "Ti 90%"}, {"frequency_cm-1": 168, "symmetry": "A2u", "allowed_in": "infrared", "gruneisen_parameter": 2.8, "slope_cm-1_per_GPa": 3.8, "kinetic_energy_and_motion": "Cd 49%, Ti 46%"}, {"frequency_cm-1": 253, "symmetry": "E1g", "allowed_in": "Raman", "gruneisen_parameter": 0.86, "slope_cm-1_per_GPa": 1.8, "kinetic_energy_and_motion": "Ti 100%"}, {"frequency_cm-1": 257, "symmetry": "E2g", "allowed_in": "Raman", "gruneisen_parameter": 0.89, "slope_cm-1_per_GPa": 1.9, "kinetic_energy_and_motion": "Ti 100%"}, {"frequency_cm-1": 360, "symmetry": "A1g", "allowed_in": "Raman", "gruneisen_parameter": 0.91, "slope_cm-1_per_GPa": 2.6, "kinetic_energy_and_motion": "Ti 100%"}, {"frequency_cm-1": 360, "symmetry": "B1g", "allowed_in": "neither Raman nor infrared", "gruneisen_parameter": 0.88, "slope_cm-1_per_GPa": 2.6, "kinetic_energy_and_motion": "Ti 99%"}, {"frequency_cm-1": 577, "symmetry": "A2u", "allowed_in": "infrared", "gruneisen_parameter": 0.92, "slope_cm-1_per_GPa": 4.3, "kinetic_energy_and_motion": "C 90%; stretches Ti–C"}, {"frequency_cm-1": 587, "symmetry": "B2u", "allowed_in": "neither Raman nor infrared", "gruneisen_parameter": 0.91, "slope_cm-1_per_GPa": 4.3, "kinetic_energy_and_motion": "C 90%; stretches Ti–C"}, {"frequency_cm-1": 632, "symmetry": "E2u", "allowed_in": "neither Raman nor infrared", "gruneisen_parameter": 0.91, "slope_cm-1_per_GPa": 4.7, "kinetic_energy_and_motion": "C 89%; stretches Ti–C"}, {"frequency_cm-1": 634, "symmetry": "E1u", "allowed_in": "infrared", "gruneisen_parameter": 0.9, "slope_cm-1_per_GPa": 4.6, "kinetic_energy_and_motion": "C 89%; stretches Ti–C"}], "bulk_modulus_GPa": 123, "percent_change_of_axes_for_1_percent_of_volume": {"a": 0.29, "c": 0.42}}, "structure": {"cell": {"a": 3.087, "c": 14.459}, "sites": [["Ti", "4f", "1/3", "2/3", 0.578], ["Cd", "2c", "1/3", "2/3", 0.25], ["C", "2a", 0, 0, 0]], "relaxed_in": "r²SCAN", "starting_structure": "a calculated one from the Materials Project"}, "ground_state": {"method": "r²SCAN", "program": "dft", "energy_above_hull_meV_per_atom": 14, "magnetic_order": "none"}, "notes_on_the_results": {"notes": ["If it's really a metal, free electrons largely hide the infrared lines.", "A separate calculation of its harmonic spectrum, by frozen waves, found no imaginary mode at its own wavevectors.", "The remaining notes are on the crystal's structure and ground state.", "The crystal lies 14 meV per atom above another structure of this formula, one from Alexandria in space group R-3m."]}, "run_times": {"this_property": ["r²SCAN relaxation in a fixed cell, 5 runs (8 atoms, 1,024 k-points): from 7 s (1 step) to 19 s (3 steps) on 16 vCPUs (Intel Xeon), summing to 57 s.", "r²SCAN DFPT Γ-point phonons with their ground state, 3 runs (8 atoms, 1,024 k-points): 2.6 to 6.6 min each on 16 vCPUs, summing to 15 min.", "Together these used 4.2 vCPU-hours."]}}